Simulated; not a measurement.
{"material": "amorphous Zr₅₄Al₄₆ oxynitride with 31% N", "family": "amorphous high-κ oxides", "design": {"base": "Zr", "second": "Al", "second_percent": 46, "third": null, "third_percent": 0, "fourth": null, "fourth_percent": 0, "nitrogen": 31}, "nominal_atomic_percent": {"Al": 18.16, "N": 18.76, "O": 41.75, "Zr": 21.32}, "method": "One cell of this glass, which learned potentials quenched from the melt and DFT then relaxed. One cell's values scatter about the glass's. Springs kept the hot anions from pairing. So fast a quench leaves more disorder than a real glass has, and the composition may really crystallise or unmix. VASP then calculated the cells in r²SCAN+rVV10 at one k-point, without spin. A cell counts as relaxed if no force is over 0.15 eV/Å. A learned potential proposes how the ions follow a strain or a field, and directions in which it slides are pinned. That can leave one cell's modulus a fifth too high. The moduli are Voigt's averages, an upper bound. Neighbours are counted within 1.32 times the cation's usual distance to its three nearest anions, and their means are over the cations. The mean bond length averages each kind of bond's median. The formation energy is from the elements' crystals and molecules, whose runs had their own cutoff and k-meshes, with no correction. The electrons' responses are plain r²SCAN's. The spectrum is of independent electrons on a finer mesh, with the empty bands raised by HSE06's shift. Tauc's line is fitted where α is 30,000 to 200,000 per cm, and no gap is given where it ends well below the cells' lowest transitions. The index is at 633 nm, from ε∞ in a finite field, with that spectrum's dispersion.", "check_against_measurements": {"summary": "Against measurements on dense films and bulk glasses of oxides and oxynitrides, this method's mean error, and its root-mean-square error in a change, were: density 1% low and 5% (45 cases); Young's modulus 18% low and 21% (29 cases); index 1% high and 3% (34 cases); dielectric constant κ 3% low and 37% (76 cases); Tauc gap 13% low and 23% (31 cases, and 1 with no value). Over amorphous materials of all sorts, they were 1% high and 2% for 50 bond lengths, and 1% high and 13% for 53 coordination numbers. No formation energy or thermal conductivity was compared.", "properties": {"density": {"bar": "met", "least_change_taken_as_resolved": "12%"}, "Young's modulus": {"bar": "missed, with an error in a change of 21% (23% among films), against a bar of 11% and 64% for predicting no change", "least_change_taken_as_resolved": "26%"}, "refractive index": {"bar": "missed, with an error in a change of 4.1% among films, against a bar of 3.5% and 19% for predicting no change", "least_change_taken_as_resolved": "7%"}, "dielectric constant κ": {"bar": "missed, with an error in a change of 37% (45% among films), against a bar of 15% and 90% for predicting no change", "least_change_taken_as_resolved": "57%"}, "Tauc gap": {"bar": "missed, with an error in a change of 23%, against a bar of 9% and 39% for predicting no change", "least_change_taken_as_resolved": "26%"}, "mean bond length": {"bar": "missed, with an error in a change of 2.7% among films, against a bar of 2% and 22% for predicting no change", "least_change_taken_as_resolved": "4%"}, "mean coordination number": {"bar": "missed, with an error in a change of 13% (15% among films), against a bar of 10% and 69% for predicting no change", "least_change_taken_as_resolved": "17%"}}}, "known_limit": "In the comparison with measurements, five of nine films with much La or Zr had a calculated κ of 1.6 to 1.8 times the measured one, though two of LaLuO₃ had a third too little. So a rise in κ that comes from adding either may not be real.", "atoms_in_the_cell": {"Al": 17, "N": 19, "O": 41, "Zr": 22}, "density_g_per_cm3": 4.677, "youngs_modulus_gpa": 159.695, "mean_coordination": 5.385, "mean_bond_length_angstrom": 2.05, "formation_energy_ev_per_atom": -2.805, "bulk_modulus_gpa": 124.727, "shear_modulus_gpa": 62.061, "failures": [], "structure_from_the_learned_potential": {"cubic_cell_side_angstrom": 10.63, "positions_angstrom": {"Al": [[10.288, 9.483, 0.787], [1.132, 8.34, 6.483], [8.345, 0.754, 8.874], [6.962, 2.162, 1.309], [8.548, 2.781, 6.353], [5.735, 0.816, 9.823], [1.436, 5.378, 7.129], [5.925, 4.568, 7.632], [10.458, 5.852, 10.395], [1.802, 5.301, 2.347], [3.568, 9.709, 5.266], [9.062, 4.395, 1.988], [3.92, 7.3, 7.467], [7.84, 10.25, 0.669], [7.003, 4.044, 3.93], [5.778, 9.952, 7.098], [10.089, 8.857, 8.921]], "N": [[10.323, 9.367, 7.194], [6.905, 9.386, 5.788], [9.948, 7.053, 9.129], [7.524, 2.355, 4.822], [2.092, 7.109, 7.382], [6.43, 6.76, 0.806], [1.994, 4.001, 8.329], [9.042, 10.035, 9.901], [10.308, 5.046, 6.511], [4.603, 4.653, 1.102], [1.594, 5.743, 0.527], [5.778, 5.405, 4.255], [4.484, 0.422, 6.19], [3.606, 9.444, 10.205], [2.687, 0.636, 1.482], [8.368, 5.156, 3.473], [8.163, 6.887, 6.214], [3.887, 7.873, 1.457], [9.414, 1.725, 7.687]], "O": [[9.406, 5.918, 1.179], [3.198, 5.71, 3.364], [10.43, 0.11, 2.045], [10.011, 2.461, 5.282], [2.039, 3.494, 2.587], [8.68, 8.847, 1.424], [5.283, 1.664, 0.754], [7.862, 0.819, 2.062], [0.405, 1.615, 10.398], [1.869, 9.856, 5.808], [1.916, 2.088, 5.976], [4.171, 1.197, 8.999], [7.421, 1.477, 10.264], [2.679, 2.845, 0.224], [4.95, 5.912, 6.795], [4.026, 2.835, 4.104], [2.193, 4.699, 5.644], [7.574, 4.0, 7.16], [5.048, 4.045, 9.115], [9.911, 2.902, 2.379], [9.855, 4.38, 9.553], [4.265, 8.149, 5.751], [5.294, 0.241, 3.269], [6.885, 5.77, 8.774], [7.728, 3.761, 0.928], [0.535, 7.866, 4.858], [1.623, 1.064, 8.147], [3.833, 6.69, 9.461], [5.205, 8.516, 8.084], [0.475, 5.174, 3.503], [3.004, 9.509, 3.586], [9.881, 10.424, 4.738], [0.922, 9.354, 10.039], [6.148, 2.919, 2.764], [6.116, 9.878, 0.292], [8.932, 7.908, 3.886], [0.96, 1.333, 3.721], [0.894, 8.45, 1.781], [4.92, 3.3, 6.535], [6.649, 0.319, 8.284], [6.253, 7.753, 3.329]], "Zr": [[1.082, 1.889, 1.645], [3.146, 4.612, 9.941], [2.448, 0.416, 9.978], [5.262, 8.066, 10.152], [0.366, 0.706, 6.445], [0.288, 2.861, 8.849], [2.276, 7.83, 0.147], [4.187, 9.95, 1.839], [1.09, 3.332, 4.552], [6.371, 4.916, 10.552], [9.223, 1.336, 3.557], [4.081, 2.857, 1.922], [6.201, 7.328, 5.356], [8.835, 5.802, 7.862], [7.999, 7.181, 2.261], [3.466, 2.011, 7.273], [8.805, 8.878, 5.726], [0.974, 9.552, 3.528], [4.912, 6.361, 2.4], [5.58, 1.53, 4.658], [4.122, 4.667, 5.088], [9.756, 6.113, 4.769]]}}, "structure_relaxed_by_dft": {"cubic_cell_side_angstrom": 10.635, "positions_angstrom": {"Al": [[10.283, 9.487, 0.785], [1.138, 8.33, 6.472], [8.358, 0.754, 8.888], [6.959, 2.157, 1.331], [8.581, 2.8, 6.357], [5.739, 0.819, 9.829], [1.445, 5.358, 7.115], [5.935, 4.568, 7.63], [10.457, 5.857, 10.417], [1.795, 5.3, 2.351], [3.577, 9.727, 5.267], [9.07, 4.395, 2.007], [3.928, 7.297, 7.48], [7.837, 10.259, 0.671], [7.004, 4.055, 3.94], [5.772, 9.969, 7.114], [10.093, 8.865, 8.92]], "N": [[10.341, 9.363, 7.191], [6.892, 9.398, 5.783], [9.949, 7.067, 9.159], [7.546, 2.369, 4.833], [2.102, 7.084, 7.35], [6.423, 6.723, 0.81], [2.031, 3.97, 8.3], [9.056, 10.034, 9.914], [10.302, 5.027, 6.529], [4.588, 4.645, 1.089], [1.595, 5.747, 0.524], [5.783, 5.424, 4.245], [4.484, 0.438, 6.209], [3.595, 9.423, 10.173], [2.698, 0.632, 1.471], [8.367, 5.168, 3.486], [8.171, 6.917, 6.246], [3.901, 7.878, 1.412], [9.427, 1.721, 7.69]], "O": [[9.418, 5.918, 1.201], [3.194, 5.731, 3.356], [10.451, 0.119, 2.031], [10.038, 2.43, 5.284], [2.039, 3.492, 2.574], [8.682, 8.858, 1.435], [5.29, 1.684, 0.746], [7.855, 0.809, 2.082], [0.377, 1.638, 10.394], [1.874, 9.85, 5.798], [1.934, 2.068, 5.978], [4.176, 1.196, 9.012], [7.431, 1.455, 10.293], [2.667, 2.847, 0.223], [4.976, 5.924, 6.798], [4.005, 2.876, 4.125], [2.184, 4.682, 5.633], [7.59, 4.009, 7.172], [5.047, 4.021, 9.099], [9.934, 2.907, 2.411], [9.881, 4.387, 9.566], [4.272, 8.163, 5.757], [5.231, 0.326, 3.271], [6.875, 5.768, 8.786], [7.739, 3.748, 0.954], [0.51, 7.865, 4.858], [1.621, 1.077, 8.155], [3.841, 6.681, 9.434], [5.21, 8.524, 8.087], [0.481, 5.165, 3.519], [3.02, 9.49, 3.586], [9.898, 10.416, 4.723], [0.917, 9.359, 10.037], [6.142, 2.928, 2.782], [6.107, 9.873, 0.29], [8.881, 7.89, 3.91], [0.997, 1.304, 3.717], [0.894, 8.457, 1.775], [4.946, 3.314, 6.523], [6.66, 0.324, 8.294], [6.217, 7.798, 3.304]], "Zr": [[1.088, 1.891, 1.619], [3.148, 4.607, 9.952], [2.444, 0.389, 9.968], [5.263, 8.05, 10.148], [0.386, 0.699, 6.439], [0.285, 2.861, 8.837], [2.249, 7.826, 0.14], [4.194, 9.953, 1.851], [1.122, 3.293, 4.54], [6.371, 4.886, 10.558], [9.231, 1.329, 3.555], [4.082, 2.844, 1.941], [6.199, 7.357, 5.347], [8.83, 5.816, 7.883], [7.986, 7.189, 2.253], [3.46, 2.072, 7.323], [8.799, 8.888, 5.733], [0.993, 9.571, 3.521], [4.903, 6.374, 2.397], [5.572, 1.57, 4.703], [4.119, 4.713, 5.101], [9.772, 6.113, 4.771]]}}, "run_times": ["melt and quench on the learned potential PET-MAD-S 1.6 (with VASP's single points, to correct its pressure), 6 runs (99 to 101 atoms): 2,784 to 6,536 s each on 4 vCPUs (AMD EPYC, Intel Xeon).", "r²SCAN+rVV10 relaxation in VASP, 6 runs (99 to 101 atoms): 283 to 1,797 s each on 16 vCPUs (AMD EPYC, Intel Xeon).", "r²SCAN response to a field in VASP, 4 runs (99 to 101 atoms): 1,095 to 2,064 s each on 16 vCPUs (AMD EPYC, Intel Xeon).", "r²SCAN+rVV10 force constants in VASP, 4 runs (99 to 101 atoms): 566 to 785 s each on 16 vCPUs (AMD EPYC, Intel Xeon).", "r²SCAN+rVV10 elastic constants in VASP, 6 runs (99 to 101 atoms): 726 to 5,971 s each on 16 vCPUs (AMD EPYC, Intel Xeon).", "HSE06 levels in VASP, 4 runs (99 to 101 atoms): 184 to 281 s each on 16 vCPUs (AMD EPYC).", "r²SCAN optical spectrum in VASP, 4 runs (99 to 101 atoms): 606 to 861 s each on 16 vCPUs (AMD EPYC)."]}